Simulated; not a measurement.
{"formula": "Cs2CeAcS4", "space_group": "P2/m", "property": "Bader charges", "method": {"name": "r²SCAN+rVV10, with Bader's analysis of the density", "program": "our DFT code", "known_error": "In our tests on over 100 crystals, our DFT code's and VASP's mean charges of an element differed by 0.01 e in the median, and by about 0.3 e at most, in perchlorates, where our DFT code's match a calculation with all the electrons."}, "notes": ["A Bader charge is not an oxidation state: in a salt it's usually smaller, and in an alloy it also counts how the atoms share the space.", "Our own script averages the atoms' charges, and gives any maximum of the density on a bond between two like atoms of a non-metal or metalloid to those atoms.", "The values leave out spin–orbit coupling.", "The remaining notes are on the crystal's structure and ground state.", "r²SCAN leaves the 4f electron of trivalent Ce at the Fermi level, which can make an insulator a metal. A partly filled 4f shell has several states in r²SCAN, and a calculation can end in one that is up to 0.1 eV per atom above the lowest.", "r²SCAN+rVV10 can choose the wrong magnetic order, or give one to a crystal that really has none."], "caution": "The crystal's structure or ground state is in some doubt; see the notes after the results.", "structure": {"cell": {"a": 7.548, "b": 4.357, "c": 8.426, "beta": 107.37}, "sites": [["Cs", "1a", 0, 0, 0], ["Cs", "1e", 0.5, 0.5, 0], ["Ce", "1f", 0, 0.5, 0.5], ["Ac", "1g", 0.5, 0, 0.5], ["S", "2m", 0.2208, 0, 0.6889], ["S", "2n", 0.2594, 0.5, 0.3069]], "relaxed_in": "r²SCAN+rVV10", "starting_structure": "a calculated one from the Alexandria database"}, "values": {"mean_charges_e": {"Cs": 0.79, "Ce": 1.9, "Ac": 2.06, "S": -1.38}, "mean_basin_volumes_Å3": {"Cs": 38.3, "Ce": 21.2, "Ac": 25.1, "S": 35.4}}, "ground_state": {"method": "r²SCAN+rVV10", "program": "our DFT code", "energy_above_hull_meV_per_atom": 8, "magnetic_order": "ferromagnetic", "kind_of_order_is_decided_in_this_method": false}, "notes_on_the_results": {"notes": ["The remaining notes are on the crystal's structure and ground state.", "The magnetic order is undecided, since the lowest states are too close to rank with confidence.", "The gap depends on the order: in r²SCAN+rVV10 and on the same k-points, another state, with opposed spins and no net moment, has a gap that is 0.06 eV wider.", "Beside the open 4f shell of trivalent Ce, the gap in r²SCAN+rVV10 usually opens at the 4f levels, and one of this size was typically a third of HSE06's in our tests."]}, "run_times": {"this_property": ["Our DFT code, r²SCAN+rVV10 single point with Bader charges (8 atoms, 160 k-points, spin-polarised): 29 s on 16 vCPUs (AMD EPYC)."]}}